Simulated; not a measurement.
{"formula": "SrPtH3", "space_group": "C2/c", "property": "relaxed structure and formation energy", "method": {"name": "r²SCAN", "program": "dft", "known_error": "On compounds other than oxides and halides in our tests, it missed measured formation enthalpies by 0.06 eV per atom and volumes by 1.6% on average. Its competing phases and elements may have used any of our builds. Put on one zero, their energies agreed within 0.13 meV per atom in nine of ten, but about one magnetic run in fifty ended in another state."}, "notes": ["A learned potential took the relaxation's first steps, and DFT finished it. No distortion of lower symmetry was looked for, except any that an order of spins or orbitals brings, so the crystal may be unstable against one.", "The values with spin–orbit coupling rest on a further run, with no atom moved. All the others leave it out.", "The hull is built from a list of measured and predicted phases of these elements, in the same method. Most of those were relaxed by a learned potential and then loosely by DFT, which in a few left the potential's cell as it was.", "In our tests the cohesive energies of 22 transition metals missed by 0.4 eV per atom on average, and a compound carries its elements' errors in proportion.", "The formation energy leaves out zero-point energy, which matters with so much hydrogen.", "A label such as Sr1 counts that element's sites, in the structure's order.", "The formation energy is relative to fcc Sr (ferromagnetic in r²SCAN, unlike the real metal; the moments lower that metal by about 8 meV per Sr atom), fcc Pt and H₂ molecules.", "The gap in r²SCAN is typically 20 to 30% too narrow, by our tests."], "values": {"formation_energy_eV_per_atom": -0.663, "energy_above_hull_meV_per_atom": 12, "cohesive_energy_eV_per_atom": 3.56, "band_gap_eV": 1.74, "gap_is_direct": false, "least_direct_gap_eV": 1.85, "density_g_per_cm3": 7.27, "volume_Å3_per_atom": 13.05, "magnetic_order": "none", "formation_energy_with_spin_orbit_eV_per_atom": -0.653, "band_gap_with_spin_orbit_eV": 1.64, "least_direct_gap_with_spin_orbit_eV": 1.7, "dimensions_of_bonding": 3, "is_polar": false, "nearest_neighbours_Å": {"Pt–H": 1.64, "Sr–H": 2.5}, "neighbours": {"Sr1": "8 H (4 at 2.50, 2 at 2.54 and 2 at 2.63 Å)", "Sr2": "10 H (8 at 2.57 to 2.64 and 2 at 3.00 Å)", "Pt": "3 H (1 at 1.64, 1 at 1.66 and 1 at 1.67 Å) and 1 Pt at 2.70 Å [PtH₃, flat, with angles of 90, 93 and 176°]", "H1": "1 Pt at 1.67 Å and 3 Sr (2 at 2.50 and 1 at 2.59 Å)", "H2": "1 Pt at 1.66 Å and 3 Sr (1 at 2.54, 1 at 2.59 and 1 at 2.64 Å)", "H3": "1 Pt at 1.64 Å and 3 Sr (1 at 2.57, 1 at 2.63 and 1 at 3.00 Å)"}, "shortest_distances_of_other_pairs_Å": {"Sr–Pt": 3.17, "Sr–Sr": 3.89}, "lowest_mixture_of_other_formulas": [{"formula": "SrPtH4", "space_group": "C2/c", "share_of_atoms": 0.6, "formation_energy_eV_per_atom": -0.631, "structure_is_by_analogy": true}, {"formula": "Sr2PtH6", "space_group": "Cmce", "share_of_atoms": 0.3, "formation_energy_eV_per_atom": -0.671, "structure_is_from": "the Materials Project"}, {"formula": "SrPt2", "space_group": "Fd-3m", "share_of_atoms": 0.1, "formation_energy_eV_per_atom": -0.946, "structure_is_from": "the Materials Project"}], "energy_above_that_mixture_meV_per_atom": 12}, "structure": {"cell": {"a": 7.914, "b": 10.247, "c": 6.866, "beta": 110.41}, "sites": [["Sr", "4e", 0, 0.0889, 0.25], ["Sr", "4e", 0, 0.6578, 0.25], ["Pt", "8f", 0.1814, 0.3692, 0.3035], ["H", "8f", 0.0948, 0.1217, 0.634], ["H", "8f", 0.1718, 0.2584, 0.123], ["H", "8f", 0.1802, 0.4734, 0.4841]], "relaxed_in": "r²SCAN", "before_relaxation": {"source": "a calculated one from the Open Quantum Materials Database", "space_group": "C2/c", "cell": {"a": 7.862, "b": 10.237, "c": 6.735, "beta": 109.4}, "sites": [["Sr", "4e", 0, 0.0895, 0.25], ["Sr", "4e", 0, 0.6572, 0.25], ["Pt", "8f", 0.1825, 0.37, 0.3037], ["H", "8f", 0.0911, 0.1221, 0.6354], ["H", "8f", 0.1729, 0.2573, 0.1188], ["H", "8f", 0.1808, 0.4761, 0.4903]]}}, "notes_on_the_results": {"notes": ["Through its 8 H, Sr1 shares edges with 7 Sr and 2 Pt, and corners with 2 Sr and 4 Pt. Through its 10 H, Sr2 shares edges with 9 Sr and 2 Pt, and corners with 2 Sr and 6 Pt. Through its 3 H, Pt shares edges with 2 Sr, and corners with 5 Sr.", "Another structure of this formula, one from Alexandria in space group P4/mbm, lies 32 meV per atom above the crystal.", "The relaxed crystal is itself among the listed phases, one from OQMD.", "No moments survive from a start with parallel spins.", "The band gap is indirect, from a point near k = (0.46, 0.17, 0.19) to the zone-boundary point k = (0, 1, 0). The least direct gap lies at the zone-boundary point k = (0, 1, 0). Here k is in the reciprocal axes of the conventional cell."]}, "run_times": {"relaxation_and_ground_state": ["The learned potential PET-MAD, first guess at the structure, which DFT may not use (20 atoms): 11 s on 4 vCPUs (Intel Xeon).", "r²SCAN single point, 3 runs (20 atoms): from 7 s (3×3×3 k-mesh) to 17 s (45 k-points, spin-polarised) on 4 vCPUs (Intel Xeon 6975P-C), summing to 40 s.", "r²SCAN relaxation (20 atoms, 45 k-points, 6 steps): 13 s on 4 vCPUs (Intel Xeon 6975P-C).", "r²SCAN single point with band energies, 3 runs (20 atoms, 45 k-points): from 8 s (bands at 31 k-points) to 26 s (bands at 84 k-points) on 4 vCPUs, summing to 43 s.", "r²SCAN+SOC single point with band energies (20 atoms, 3×3×3 k-mesh, bands at 11 k-points): 32 s on 4 vCPUs (Intel Xeon 6975P-C).", "Together these used 9.3 vCPU-minutes."]}}